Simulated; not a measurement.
{"series": "A free film of ZrO2, 6 layers of cations thick, with 4 in each, at its crystal's own lattice, doped with 1 × (1 La for Zr and 1 interstitial H) in the cell", "what_changes": "the phase and its face", "about": "These values are gathered from the members' own records, and the series may have further members that aren't given here. A pair of members is compared in the methods that have both. The methods disagree on it if two put it in opposite orders, each by more than any stated margin, and it's otherwise too close to tell if one is within that margin. Signs are counted likewise. A percentage is null where the mean size is within the margin. Agreement between methods doesn't show that they're right.", "quantities": [{"quantity": "the segregation energy from the middle to the top layer, in eV for each atom of the first-named dopant", "methods_and_checks": ["Single points, in VASP unless another code is named, on r²SCAN+rVV10 structures that the learned potential PET-MAD searched, at 0 K with static nuclei. One-shot HSE06 is HSE06's energy and levels on r²SCAN+rVV10's orbitals, without self-consistency. Each member is in the lowest form that was found to keep its phase and its dopants' depth, and their sites in those needn't be alike. r²SCAN+rVV10's segregation energies, against 4 estimated from annealed surfaces (Y in ZrO2 and Al2O3, Ca in MgO and Mg in Al2O3): 143% off on average (our mark is 50%), and 3 are too large in size; 4 of 4 have the right sign. This missed our marks. Their trends across dopants, and the solution energies, are unchecked. A search with twice the effort, from another seed, found a lower form, by over 0.05 eV a cell, in 3 of 35 of the dopants' depths that keep their phase. The largest gain was 1.05 eV a cell, or 70% of their mean solution energy."], "members": [{"member": "antipolar orthorhombic (Pbca), (001)", "note": "Its record lists doubts. With the dopants in the second layer, the H has ended at the top face, so the values there include its own segregation. Both faces are grooved, as each outer plane has only half of its cations, in ridges. The layers here are equal groups of cations in order of height, so the top one is the ridge and half of the plane under it, and the second has the rest of that plane and half of the next. The middle has that one's other half, so a dopant there can lie as near a face as one in the second layer. Depths count from halfway up the ridge.", "r²SCAN+rVV10": -2.279, "r²SCAN": -2.284, "PBEsol": -1.927, "LDA": -1.834, "one-shot HSE06": -2.2}, {"member": "monoclinic (P2₁/c), (-111)", "r²SCAN+rVV10": -2.509, "r²SCAN": -2.532, "PBEsol": -2.339, "LDA": -2.389, "one-shot HSE06": -2.663}, {"member": "monoclinic (P2₁/c), (001)", "note": "Its record lists doubts.", "r²SCAN+rVV10": -2.298, "r²SCAN": -2.331, "PBEsol": -2.03, "LDA": -2.024, "one-shot HSE06": -2.321}, {"member": "monoclinic (P2₁/c), (111)", "r²SCAN+rVV10": -2.518, "r²SCAN": -2.54, "PBEsol": -2.343, "LDA": -2.407, "one-shot HSE06": -2.671}, {"member": "polar orthorhombic (Pca2₁), (001), with 2 × (OH⁻ added on the polarisation's positive face and H⁺ added on its negative one)", "note": "Its record lists doubts. With the dopants in the middle, the bonds of a face's layer change by 0.60 Å, though the film passes our mark, so the values that count from it include that rearrangement. Its top is the polarisation's negative face.", "r²SCAN+rVV10": -1.946, "r²SCAN": -1.873, "PBEsol": -1.622, "LDA": -1.684, "one-shot HSE06": -1.939}, {"member": "polar orthorhombic (Pca2₁), (010)", "note": "Its record lists doubts.", "r²SCAN+rVV10": -1.565, "r²SCAN": -1.549, "PBEsol": -1.274, "LDA": -1.3, "one-shot HSE06": -1.597}, {"member": "polar orthorhombic (Pca2₁), (100)", "note": "Its record lists doubts.", "r²SCAN+rVV10": -2.454, "r²SCAN": -2.372, "PBEsol": -2.198, "LDA": -2.347, "one-shot HSE06": -2.352}, {"member": "polar orthorhombic (Pca2₁), (111), with 1 × (OH⁻ added on the polarisation's positive face and H⁺ added on its negative one)", "note": "Its top is the polarisation's negative face.", "r²SCAN+rVV10": -2.09, "r²SCAN": -2.069, "PBEsol": -1.896, "LDA": -1.938, "one-shot HSE06": -2.08}, {"member": "tetragonal (P4₂/nmc), (101)", "note": "Its record lists doubts.", "r²SCAN+rVV10": -2.557, "r²SCAN": -2.45, "PBEsol": -2.385, "LDA": -2.647, "one-shot HSE06": -2.511}], "agreement": {"margin": 0.03, "all methods": {"on_each_member's_sign": {"agree": 9, "disagree": 0}, "on_each_pair's_order": {"agree": 31, "disagree": 3, "too_close_to_tell": 2}}, "r²SCAN against r²SCAN+rVV10": {"on_each_member's_sign": {"agree": 9, "disagree": 0}, "on_each_pair's_order": {"agree": 32, "disagree": 2, "too_close_to_tell": 2}, "mean_difference": 0.024, "mean_absolute_difference_as_percent_of_the_mean_size": 1.9, "mean_absolute_difference_in_changes_between_members_as_percent_of_their_mean_size": 16.3}, "PBEsol against r²SCAN+rVV10": {"on_each_member's_sign": {"agree": 9, "disagree": 0}, "on_each_pair's_order": {"agree": 34, "disagree": 0, "too_close_to_tell": 2}, "mean_difference": 0.245, "mean_absolute_difference_as_percent_of_the_mean_size": 10.9, "mean_absolute_difference_in_changes_between_members_as_percent_of_their_mean_size": 22.2}, "LDA against r²SCAN+rVV10": {"on_each_member's_sign": {"agree": 9, "disagree": 0}, "on_each_pair's_order": {"agree": 33, "disagree": 1, "too_close_to_tell": 2}, "mean_difference": 0.183, "mean_absolute_difference_as_percent_of_the_mean_size": 9.0, "mean_absolute_difference_in_changes_between_members_as_percent_of_their_mean_size": 46.2}, "one-shot HSE06 against r²SCAN+rVV10": {"on_each_member's_sign": {"agree": 9, "disagree": 0}, "on_each_pair's_order": {"agree": 32, "disagree": 2, "too_close_to_tell": 2}, "mean_difference": -0.0131, "mean_absolute_difference_as_percent_of_the_mean_size": 3.0, "mean_absolute_difference_in_changes_between_members_as_percent_of_their_mean_size": 28.5}}}, {"quantity": "the segregation energy from the middle to the second layer, in eV for each atom of the first-named dopant", "methods_and_checks": ["Single points, in VASP unless another code is named, on r²SCAN+rVV10 structures that the learned potential PET-MAD searched, at 0 K with static nuclei. One-shot HSE06 is HSE06's energy and levels on r²SCAN+rVV10's orbitals, without self-consistency. Each member is in the lowest form that was found to keep its phase and its dopants' depth, and their sites in those needn't be alike. r²SCAN+rVV10's segregation energies, against 4 estimated from annealed surfaces (Y in ZrO2 and Al2O3, Ca in MgO and Mg in Al2O3): 143% off on average (our mark is 50%), and 3 are too large in size; 4 of 4 have the right sign. This missed our marks. Their trends across dopants, and the solution energies, are unchecked. A search with twice the effort, from another seed, found a lower form, by over 0.05 eV a cell, in 3 of 35 of the dopants' depths that keep their phase. The largest gain was 1.05 eV a cell, or 70% of their mean solution energy."], "members": [{"member": "antipolar orthorhombic (Pbca), (001)", "note": "Its record lists doubts. With the dopants in the second layer, the H has ended at the top face, so the values there include its own segregation. Both faces are grooved, as each outer plane has only half of its cations, in ridges. The layers here are equal groups of cations in order of height, so the top one is the ridge and half of the plane under it, and the second has the rest of that plane and half of the next. The middle has that one's other half, so a dopant there can lie as near a face as one in the second layer. Depths count from halfway up the ridge.", "r²SCAN+rVV10": -0.785, "r²SCAN": -0.756, "PBEsol": -0.451, "LDA": -0.334, "one-shot HSE06": -0.699}, {"member": "monoclinic (P2₁/c), (-111)", "r²SCAN+rVV10": -0.074, "r²SCAN": -0.085, "PBEsol": -0.08, "LDA": -0.071, "one-shot HSE06": -0.104}, {"member": "monoclinic (P2₁/c), (001)", "note": "Its record lists doubts.", "r²SCAN+rVV10": -0.919, "r²SCAN": -0.929, "PBEsol": -0.879, "LDA": -0.881, "one-shot HSE06": -0.957}, {"member": "monoclinic (P2₁/c), (111)", "r²SCAN+rVV10": -0.789, "r²SCAN": -0.842, "PBEsol": -0.75, "LDA": -0.748, "one-shot HSE06": -0.909}, {"member": "polar orthorhombic (Pca2₁), (010)", "note": "Its record lists doubts.", "r²SCAN+rVV10": -0.404, "r²SCAN": -0.438, "PBEsol": -0.419, "LDA": -0.409, "one-shot HSE06": -0.593}, {"member": "polar orthorhombic (Pca2₁), (100)", "note": "Its record lists doubts.", "r²SCAN+rVV10": -0.282, "r²SCAN": -0.297, "PBEsol": -0.236, "LDA": -0.197, "one-shot HSE06": -0.323}, {"member": "tetragonal (P4₂/nmc), (101)", "note": "Its record lists doubts.", "r²SCAN+rVV10": -0.338, "r²SCAN": -0.321, "PBEsol": -0.432, "LDA": -0.545, "one-shot HSE06": -0.402}], "agreement": {"margin": 0.03, "all methods": {"on_each_member's_sign": {"agree": 7, "disagree": 0}, "on_each_pair's_order": {"agree": 16, "disagree": 3, "too_close_to_tell": 2}}, "r²SCAN against r²SCAN+rVV10": {"on_each_member's_sign": {"agree": 7, "disagree": 0}, "on_each_pair's_order": {"agree": 19, "disagree": 0, "too_close_to_tell": 2}, "mean_difference": -0.011, "mean_absolute_difference_as_percent_of_the_mean_size": 4.7, "mean_absolute_difference_in_changes_between_members_as_percent_of_their_mean_size": 8.8}, "PBEsol against r²SCAN+rVV10": {"on_each_member's_sign": {"agree": 7, "disagree": 0}, "on_each_pair's_order": {"agree": 18, "disagree": 0, "too_close_to_tell": 3}, "mean_difference": 0.0491, "mean_absolute_difference_as_percent_of_the_mean_size": 16.0, "mean_absolute_difference_in_changes_between_members_as_percent_of_their_mean_size": 36.3}, "LDA against r²SCAN+rVV10": {"on_each_member's_sign": {"agree": 7, "disagree": 0}, "on_each_pair's_order": {"agree": 17, "disagree": 3, "too_close_to_tell": 1}, "mean_difference": 0.058, "mean_absolute_difference_as_percent_of_the_mean_size": 23.1, "mean_absolute_difference_in_changes_between_members_as_percent_of_their_mean_size": 54.9}, "one-shot HSE06 against r²SCAN+rVV10": {"on_each_member's_sign": {"agree": 7, "disagree": 0}, "on_each_pair's_order": {"agree": 20, "disagree": 0, "too_close_to_tell": 1}, "mean_difference": -0.0566, "mean_absolute_difference_as_percent_of_the_mean_size": 15.8, "mean_absolute_difference_in_changes_between_members_as_percent_of_their_mean_size": 25.8}}}, {"quantity": "the segregation energy from the second to the top layer, in eV for each atom of the first-named dopant", "methods_and_checks": ["Single points, in VASP unless another code is named, on r²SCAN+rVV10 structures that the learned potential PET-MAD searched, at 0 K with static nuclei. One-shot HSE06 is HSE06's energy and levels on r²SCAN+rVV10's orbitals, without self-consistency. Each member is in the lowest form that was found to keep its phase and its dopants' depth, and their sites in those needn't be alike. r²SCAN+rVV10's segregation energies, against 4 estimated from annealed surfaces (Y in ZrO2 and Al2O3, Ca in MgO and Mg in Al2O3): 143% off on average (our mark is 50%), and 3 are too large in size; 4 of 4 have the right sign. This missed our marks. Their trends across dopants, and the solution energies, are unchecked. A search with twice the effort, from another seed, found a lower form, by over 0.05 eV a cell, in 3 of 35 of the dopants' depths that keep their phase. The largest gain was 1.05 eV a cell, or 70% of their mean solution energy."], "members": [{"member": "antipolar orthorhombic (Pbca), (001)", "note": "Its record lists doubts. With the dopants in the second layer, the H has ended at the top face, so the values there include its own segregation. Both faces are grooved, as each outer plane has only half of its cations, in ridges. The layers here are equal groups of cations in order of height, so the top one is the ridge and half of the plane under it, and the second has the rest of that plane and half of the next. The middle has that one's other half, so a dopant there can lie as near a face as one in the second layer. Depths count from halfway up the ridge.", "r²SCAN+rVV10": -1.494, "r²SCAN": -1.528, "PBEsol": -1.475, "LDA": -1.5, "one-shot HSE06": -1.501}, {"member": "monoclinic (P2₁/c), (-111)", "r²SCAN+rVV10": -2.435, "r²SCAN": -2.447, "PBEsol": -2.259, "LDA": -2.318, "one-shot HSE06": -2.559}, {"member": "monoclinic (P2₁/c), (001)", "note": "Its record lists doubts.", "r²SCAN+rVV10": -1.379, "r²SCAN": -1.402, "PBEsol": -1.151, "LDA": -1.142, "one-shot HSE06": -1.364}, {"member": "monoclinic (P2₁/c), (111)", "r²SCAN+rVV10": -1.729, "r²SCAN": -1.698, "PBEsol": -1.593, "LDA": -1.658, "one-shot HSE06": -1.762}, {"member": "polar orthorhombic (Pca2₁), (010)", "note": "Its record lists doubts.", "r²SCAN+rVV10": -1.162, "r²SCAN": -1.111, "PBEsol": -0.855, "LDA": -0.892, "one-shot HSE06": -1.003}, {"member": "polar orthorhombic (Pca2₁), (100)", "note": "Its record lists doubts.", "r²SCAN+rVV10": -2.172, "r²SCAN": -2.075, "PBEsol": -1.962, "LDA": -2.15, "one-shot HSE06": -2.029}, {"member": "tetragonal (P4₂/nmc), (101)", "note": "Its record lists doubts.", "r²SCAN+rVV10": -2.22, "r²SCAN": -2.129, "PBEsol": -1.953, "LDA": -2.103, "one-shot HSE06": -2.109}], "agreement": {"margin": 0.03, "all methods": {"on_each_member's_sign": {"agree": 7, "disagree": 0}, "on_each_pair's_order": {"agree": 20, "disagree": 1}}, "r²SCAN against r²SCAN+rVV10": {"on_each_member's_sign": {"agree": 7, "disagree": 0}, "on_each_pair's_order": {"agree": 21, "disagree": 0}, "mean_difference": 0.0287, "mean_absolute_difference_as_percent_of_the_mean_size": 2.7, "mean_absolute_difference_in_changes_between_members_as_percent_of_their_mean_size": 11.1}, "PBEsol against r²SCAN+rVV10": {"on_each_member's_sign": {"agree": 7, "disagree": 0}, "on_each_pair's_order": {"agree": 20, "disagree": 0, "too_close_to_tell": 1}, "mean_difference": 0.192, "mean_absolute_difference_as_percent_of_the_mean_size": 10.7, "mean_absolute_difference_in_changes_between_members_as_percent_of_their_mean_size": 19.1}, "LDA against r²SCAN+rVV10": {"on_each_member's_sign": {"agree": 7, "disagree": 0}, "on_each_pair's_order": {"agree": 20, "disagree": 1}, "mean_difference": 0.118, "mean_absolute_difference_as_percent_of_the_mean_size": 6.7, "mean_absolute_difference_in_changes_between_members_as_percent_of_their_mean_size": 21.1}, "one-shot HSE06 against r²SCAN+rVV10": {"on_each_member's_sign": {"agree": 7, "disagree": 0}, "on_each_pair's_order": {"agree": 21, "disagree": 0}, "mean_difference": 0.0377, "mean_absolute_difference_as_percent_of_the_mean_size": 4.7, "mean_absolute_difference_in_changes_between_members_as_percent_of_their_mean_size": 21.3}}}, {"quantity": "the solution energy in the middle, against the dopants' and the host's own compounds and free H2O at 0 K, in eV for each atom of the first-named dopant", "methods_and_checks": ["Single points, in VASP unless another code is named, on r²SCAN+rVV10 structures that the learned potential PET-MAD searched, at 0 K with static nuclei. One-shot HSE06 is HSE06's energy and levels on r²SCAN+rVV10's orbitals, without self-consistency. Each member is in the lowest form that was found to keep its phase and its dopants' depth, and their sites in those needn't be alike. r²SCAN+rVV10's segregation energies, against 4 estimated from annealed surfaces (Y in ZrO2 and Al2O3, Ca in MgO and Mg in Al2O3): 143% off on average (our mark is 50%), and 3 are too large in size; 4 of 4 have the right sign. This missed our marks. Their trends across dopants, and the solution energies, are unchecked. A search with twice the effort, from another seed, found a lower form, by over 0.05 eV a cell, in 3 of 35 of the dopants' depths that keep their phase. The largest gain was 1.05 eV a cell, or 70% of their mean solution energy."], "members": [{"member": "antipolar orthorhombic (Pbca), (001)", "note": "Its record lists doubts. With the dopants in the second layer, the H has ended at the top face, so the values there include its own segregation. Both faces are grooved, as each outer plane has only half of its cations, in ridges. The layers here are equal groups of cations in order of height, so the top one is the ridge and half of the plane under it, and the second has the rest of that plane and half of the next. The middle has that one's other half, so a dopant there can lie as near a face as one in the second layer. Depths count from halfway up the ridge.", "r²SCAN+rVV10": 0.201, "r²SCAN": 0.292, "PBEsol": 0.09, "LDA": -0.259, "one-shot HSE06": 0.283}, {"member": "monoclinic (P2₁/c), (-111)", "r²SCAN+rVV10": 0.709, "r²SCAN": 0.817, "PBEsol": 0.672, "LDA": 0.43, "one-shot HSE06": 0.927}, {"member": "monoclinic (P2₁/c), (001)", "note": "Its record lists doubts.", "r²SCAN+rVV10": 0.159, "r²SCAN": 0.293, "PBEsol": 0.166, "LDA": -0.174, "one-shot HSE06": 0.364}, {"member": "monoclinic (P2₁/c), (111)", "r²SCAN+rVV10": 0.665, "r²SCAN": 0.765, "PBEsol": 0.639, "LDA": 0.409, "one-shot HSE06": 0.867}, {"member": "polar orthorhombic (Pca2₁), (001), with 2 × (OH⁻ added on the polarisation's positive face and H⁺ added on its negative one)", "note": "Its record lists doubts. With the dopants in the middle, the bonds of a face's layer change by 0.60 Å, though the film passes our mark, so the values that count from it include that rearrangement. Its top is the polarisation's negative face.", "r²SCAN+rVV10": -0.152, "r²SCAN": -0.104, "PBEsol": -0.306, "LDA": -0.617, "one-shot HSE06": -0.039}, {"member": "polar orthorhombic (Pca2₁), (010)", "note": "Its record lists doubts.", "r²SCAN+rVV10": -0.62, "r²SCAN": -0.496, "PBEsol": -0.594, "LDA": -0.909, "one-shot HSE06": -0.333}, {"member": "polar orthorhombic (Pca2₁), (100)", "note": "Its record lists doubts.", "r²SCAN+rVV10": 0.547, "r²SCAN": 0.58, "PBEsol": 0.428, "LDA": 0.215, "one-shot HSE06": 0.567}, {"member": "polar orthorhombic (Pca2₁), (111), with 1 × (OH⁻ added on the polarisation's positive face and H⁺ added on its negative one)", "note": "Its top is the polarisation's negative face.", "r²SCAN+rVV10": 0.318, "r²SCAN": 0.382, "PBEsol": 0.252, "LDA": 0.001, "one-shot HSE06": 0.439}, {"member": "tetragonal (P4₂/nmc), (101)", "note": "Its record lists doubts.", "r²SCAN+rVV10": 0.282, "r²SCAN": 0.254, "PBEsol": 0.186, "LDA": 0.152, "one-shot HSE06": 0.276}], "agreement": {"margin": 0.03, "all methods": {"on_each_member's_sign": {"agree": 6, "disagree": 2, "too_close_to_tell": 1}, "on_each_pair's_order": {"agree": 31, "disagree": 4, "too_close_to_tell": 1}}, "r²SCAN against r²SCAN+rVV10": {"on_each_member's_sign": {"agree": 9, "disagree": 0}, "on_each_pair's_order": {"agree": 33, "disagree": 2, "too_close_to_tell": 1}, "mean_difference": 0.0749, "mean_absolute_difference_as_percent_of_the_mean_size": 20.0, "mean_absolute_difference_in_changes_between_members_as_percent_of_their_mean_size": 12.4}, "PBEsol against r²SCAN+rVV10": {"on_each_member's_sign": {"agree": 9, "disagree": 0}, "on_each_pair's_order": {"agree": 34, "disagree": 1, "too_close_to_tell": 1}, "mean_difference": -0.064, "mean_absolute_difference_as_percent_of_the_mean_size": 17.6, "mean_absolute_difference_in_changes_between_members_as_percent_of_their_mean_size": 15.3}, "LDA against r²SCAN+rVV10": {"on_each_member's_sign": {"agree": 6, "disagree": 2, "too_close_to_tell": 1}, "on_each_pair's_order": {"agree": 33, "disagree": 2, "too_close_to_tell": 1}, "mean_difference": -0.318, "mean_absolute_difference_as_percent_of_the_mean_size": 78.3, "mean_absolute_difference_in_changes_between_members_as_percent_of_their_mean_size": 24.3}, "one-shot HSE06 against r²SCAN+rVV10": {"on_each_member's_sign": {"agree": 9, "disagree": 0}, "on_each_pair's_order": {"agree": 33, "disagree": 2, "too_close_to_tell": 1}, "mean_difference": 0.138, "mean_absolute_difference_as_percent_of_the_mean_size": 34.3, "mean_absolute_difference_in_changes_between_members_as_percent_of_their_mean_size": 24.3}}}, {"quantity": "the solution energy in the top layer, against the dopants' and the host's own compounds and free H2O at 0 K, in eV for each atom of the first-named dopant", "methods_and_checks": ["Single points, in VASP unless another code is named, on r²SCAN+rVV10 structures that the learned potential PET-MAD searched, at 0 K with static nuclei. One-shot HSE06 is HSE06's energy and levels on r²SCAN+rVV10's orbitals, without self-consistency. Each member is in the lowest form that was found to keep its phase and its dopants' depth, and their sites in those needn't be alike. r²SCAN+rVV10's segregation energies, against 4 estimated from annealed surfaces (Y in ZrO2 and Al2O3, Ca in MgO and Mg in Al2O3): 143% off on average (our mark is 50%), and 3 are too large in size; 4 of 4 have the right sign. This missed our marks. Their trends across dopants, and the solution energies, are unchecked. A search with twice the effort, from another seed, found a lower form, by over 0.05 eV a cell, in 3 of 35 of the dopants' depths that keep their phase. The largest gain was 1.05 eV a cell, or 70% of their mean solution energy."], "members": [{"member": "antipolar orthorhombic (Pbca), (001)", "note": "Its record lists doubts. With the dopants in the second layer, the H has ended at the top face, so the values there include its own segregation. Both faces are grooved, as each outer plane has only half of its cations, in ridges. The layers here are equal groups of cations in order of height, so the top one is the ridge and half of the plane under it, and the second has the rest of that plane and half of the next. The middle has that one's other half, so a dopant there can lie as near a face as one in the second layer. Depths count from halfway up the ridge.", "r²SCAN+rVV10": -2.077, "r²SCAN": -1.992, "PBEsol": -1.837, "LDA": -2.093, "one-shot HSE06": -1.917}, {"member": "monoclinic (P2₁/c), (-111)", "r²SCAN+rVV10": -1.8, "r²SCAN": -1.715, "PBEsol": -1.667, "LDA": -1.959, "one-shot HSE06": -1.736}, {"member": "monoclinic (P2₁/c), (001)", "note": "Its record lists doubts.", "r²SCAN+rVV10": -2.139, "r²SCAN": -2.038, "PBEsol": -1.864, "LDA": -2.198, "one-shot HSE06": -1.957}, {"member": "monoclinic (P2₁/c), (111)", "r²SCAN+rVV10": -1.853, "r²SCAN": -1.775, "PBEsol": -1.704, "LDA": -1.997, "one-shot HSE06": -1.804}, {"member": "polar orthorhombic (Pca2₁), (001), with 2 × (OH⁻ added on the polarisation's positive face and H⁺ added on its negative one)", "note": "Its record lists doubts. With the dopants in the middle, the bonds of a face's layer change by 0.60 Å, though the film passes our mark, so the values that count from it include that rearrangement. Its top is the polarisation's negative face.", "r²SCAN+rVV10": -2.098, "r²SCAN": -1.976, "PBEsol": -1.928, "LDA": -2.301, "one-shot HSE06": -1.978}, {"member": "polar orthorhombic (Pca2₁), (010)", "note": "Its record lists doubts.", "r²SCAN+rVV10": -2.185, "r²SCAN": -2.045, "PBEsol": -1.868, "LDA": -2.209, "one-shot HSE06": -1.929}, {"member": "polar orthorhombic (Pca2₁), (100)", "note": "Its record lists doubts.", "r²SCAN+rVV10": -1.907, "r²SCAN": -1.793, "PBEsol": -1.77, "LDA": -2.132, "one-shot HSE06": -1.785}, {"member": "polar orthorhombic (Pca2₁), (111), with 1 × (OH⁻ added on the polarisation's positive face and H⁺ added on its negative one)", "note": "Its top is the polarisation's negative face.", "r²SCAN+rVV10": -1.772, "r²SCAN": -1.687, "PBEsol": -1.644, "LDA": -1.937, "one-shot HSE06": -1.641}, {"member": "tetragonal (P4₂/nmc), (101)", "note": "Its record lists doubts.", "r²SCAN+rVV10": -2.275, "r²SCAN": -2.196, "PBEsol": -2.198, "LDA": -2.495, "one-shot HSE06": -2.236}], "agreement": {"margin": 0.03, "all methods": {"on_each_member's_sign": {"agree": 9, "disagree": 0}, "on_each_pair's_order": {"agree": 27, "disagree": 3, "too_close_to_tell": 6}}, "r²SCAN against r²SCAN+rVV10": {"on_each_member's_sign": {"agree": 9, "disagree": 0}, "on_each_pair's_order": {"agree": 32, "disagree": 0, "too_close_to_tell": 4}, "mean_difference": 0.0988, "mean_absolute_difference_as_percent_of_the_mean_size": 4.9, "mean_absolute_difference_in_changes_between_members_as_percent_of_their_mean_size": 11.5}, "PBEsol against r²SCAN+rVV10": {"on_each_member's_sign": {"agree": 9, "disagree": 0}, "on_each_pair's_order": {"agree": 30, "disagree": 2, "too_close_to_tell": 4}, "mean_difference": 0.181, "mean_absolute_difference_as_percent_of_the_mean_size": 9.0, "mean_absolute_difference_in_changes_between_members_as_percent_of_their_mean_size": 41.9}, "LDA against r²SCAN+rVV10": {"on_each_member's_sign": {"agree": 9, "disagree": 0}, "on_each_pair's_order": {"agree": 30, "disagree": 3, "too_close_to_tell": 3}, "mean_difference": -0.135, "mean_absolute_difference_as_percent_of_the_mean_size": 6.7, "mean_absolute_difference_in_changes_between_members_as_percent_of_their_mean_size": 44.1}, "one-shot HSE06 against r²SCAN+rVV10": {"on_each_member's_sign": {"agree": 9, "disagree": 0}, "on_each_pair's_order": {"agree": 29, "disagree": 1, "too_close_to_tell": 6}, "mean_difference": 0.125, "mean_absolute_difference_as_percent_of_the_mean_size": 6.2, "mean_absolute_difference_in_changes_between_members_as_percent_of_their_mean_size": 37.4}}}, {"quantity": "the change in the top's vacuum level over the bottom's, with the dopants in the top layer, in eV", "methods_and_checks": [{"for": ["antipolar orthorhombic (Pbca), (001)", "monoclinic (P2₁/c), (-111)", "monoclinic (P2₁/c), (001)", "monoclinic (P2₁/c), (111)", "polar orthorhombic (Pca2₁), (010)", "polar orthorhombic (Pca2₁), (100)", "tetragonal (P4₂/nmc), (101)"], "about": "Single points, in VASP unless another code is named, on r²SCAN+rVV10 structures that the learned potential PET-MAD searched, at 0 K with static nuclei. One-shot HSE06 is HSE06's energy and levels on r²SCAN+rVV10's orbitals, without self-consistency. Each member is in the lowest form that was found to keep its phase and its dopants' depth, and their sites in those needn't be alike. It hasn't been checked against measurements. A search with twice the effort, from another seed, found a lower form, by over 0.05 eV a cell, in 3 of 35 of the dopants' depths that keep their phase. The largest gain was 1.05 eV a cell, or 70% of their mean solution energy. A doped film often has several nearly tied forms, and which is lowest can change the vacuum's step by 1 eV, or as much as its whole size."}, {"for": ["polar orthorhombic (Pca2₁), (001), with 2 × (OH⁻ added on the polarisation's positive face and H⁺ added on its negative one)", "polar orthorhombic (Pca2₁), (111), with 1 × (OH⁻ added on the polarisation's positive face and H⁺ added on its negative one)"], "about": "Single points, in VASP unless another code is named, on r²SCAN+rVV10 structures that the learned potential PET-MAD searched, at 0 K with static nuclei. One-shot HSE06 is HSE06's energy and levels on r²SCAN+rVV10's orbitals, without self-consistency. Each member is in the lowest form that was found to keep its phase and its dopants' depth, and their sites in those needn't be alike. It hasn't been checked against measurements. A search with twice the effort, from another seed, found a lower form, by over 0.05 eV a cell, in 3 of 35 of the dopants' depths that keep their phase. The largest gain was 1.05 eV a cell, or 70% of their mean solution energy. With hydrogen on the faces, the levels depend on which of several nearly tied arrangements is lowest. In 33 of our first 94 watered films with several forms, those within 0.1 eV of each other differed by over 0.5 eV in the vacuum's step, and by up to 1.9 eV, or 30% of an ionisation energy. A doped film often has several nearly tied forms, and which is lowest can change the vacuum's step by 1 eV, or as much as its whole size."}], "members": [{"member": "antipolar orthorhombic (Pbca), (001)", "note": "Its record lists doubts. With the dopants in the second layer, the H has ended at the top face, so the values there include its own segregation. Both faces are grooved, as each outer plane has only half of its cations, in ridges. The layers here are equal groups of cations in order of height, so the top one is the ridge and half of the plane under it, and the second has the rest of that plane and half of the next. The middle has that one's other half, so a dopant there can lie as near a face as one in the second layer. Depths count from halfway up the ridge.", "r²SCAN+rVV10": -1.24, "r²SCAN": -1.24, "PBEsol": -1.17, "LDA": -1.18}, {"member": "monoclinic (P2₁/c), (-111)", "r²SCAN+rVV10": -1.18, "r²SCAN": -1.18, "PBEsol": -1.15, "LDA": -1.17}, {"member": "monoclinic (P2₁/c), (001)", "note": "Its record lists doubts. "}, {"member": "monoclinic (P2₁/c), (111)", "r²SCAN+rVV10": -0.97, "r²SCAN": -0.97, "PBEsol": -0.95, "LDA": -0.98}, {"member": "polar orthorhombic (Pca2₁), (001), with 2 × (OH⁻ added on the polarisation's positive face and H⁺ added on its negative one)", "note": "Its record lists doubts. With the dopants in the middle, the bonds of a face's layer change by 0.60 Å, though the film passes our mark, so the values that count from it include that rearrangement. Its top is the polarisation's negative face.", "r²SCAN+rVV10": -0.38, "r²SCAN": -0.38, "PBEsol": -0.36, "LDA": -0.37}, {"member": "polar orthorhombic (Pca2₁), (010)", "note": "Its record lists doubts.", "r²SCAN+rVV10": -1.68, "r²SCAN": -1.68, "PBEsol": -1.6, "LDA": -1.64}, {"member": "polar orthorhombic (Pca2₁), (100)", "note": "Its record lists doubts.", "r²SCAN+rVV10": -0.9, "r²SCAN": -0.9, "PBEsol": -0.86, "LDA": -0.87}, {"member": "polar orthorhombic (Pca2₁), (111), with 1 × (OH⁻ added on the polarisation's positive face and H⁺ added on its negative one)", "note": "Its top is the polarisation's negative face.", "r²SCAN+rVV10": -1.0, "r²SCAN": -0.99, "PBEsol": -0.96, "LDA": -0.97}, {"member": "tetragonal (P4₂/nmc), (101)", "note": "Its record lists doubts.", "r²SCAN+rVV10": -1.17, "r²SCAN": -1.17, "PBEsol": -1.15, "LDA": -1.18}]}, {"quantity": "the segregation energy from the middle to the bottom layer, in eV for each atom of the first-named dopant", "methods_and_checks": ["Single points, in VASP unless another code is named, on r²SCAN+rVV10 structures that the learned potential PET-MAD searched, at 0 K with static nuclei. One-shot HSE06 is HSE06's energy and levels on r²SCAN+rVV10's orbitals, without self-consistency. Each member is in the lowest form that was found to keep its phase and its dopants' depth, and their sites in those needn't be alike. r²SCAN+rVV10's segregation energies, against 4 estimated from annealed surfaces (Y in ZrO2 and Al2O3, Ca in MgO and Mg in Al2O3): 143% off on average (our mark is 50%), and 3 are too large in size; 4 of 4 have the right sign. This missed our marks. Their trends across dopants, and the solution energies, are unchecked. A search with twice the effort, from another seed, found a lower form, by over 0.05 eV a cell, in 3 of 35 of the dopants' depths that keep their phase. The largest gain was 1.05 eV a cell, or 70% of their mean solution energy."], "members": [{"member": "polar orthorhombic (Pca2₁), (001), with 2 × (OH⁻ added on the polarisation's positive face and H⁺ added on its negative one)", "note": "Its record lists doubts. With the dopants in the middle, the bonds of a face's layer change by 0.60 Å, though the film passes our mark, so the values that count from it include that rearrangement. Its top is the polarisation's negative face.", "r²SCAN+rVV10": -1.628, "r²SCAN": -1.617, "PBEsol": -1.265, "LDA": -1.162, "one-shot HSE06": -1.599}, {"member": "polar orthorhombic (Pca2₁), (111), with 1 × (OH⁻ added on the polarisation's positive face and H⁺ added on its negative one)", "note": "Its top is the polarisation's negative face.", "r²SCAN+rVV10": -2.397, "r²SCAN": -2.396, "PBEsol": -2.3, "LDA": -2.404, "one-shot HSE06": -2.573}], "agreement": {"margin": 0.03, "all methods": {"on_each_member's_sign": {"agree": 2, "disagree": 0}, "on_each_pair's_order": {"agree": 1, "disagree": 0}}, "r²SCAN against r²SCAN+rVV10": {"on_each_member's_sign": {"agree": 2, "disagree": 0}, "on_each_pair's_order": {"agree": 1, "disagree": 0}, "mean_difference": 0.006, "mean_absolute_difference_as_percent_of_the_mean_size": 0.3, "mean_absolute_difference_in_changes_between_members_as_percent_of_their_mean_size": 1.3}, "PBEsol against r²SCAN+rVV10": {"on_each_member's_sign": {"agree": 2, "disagree": 0}, "on_each_pair's_order": {"agree": 1, "disagree": 0}, "mean_difference": 0.23, "mean_absolute_difference_as_percent_of_the_mean_size": 11.4, "mean_absolute_difference_in_changes_between_members_as_percent_of_their_mean_size": 34.6}, "LDA against r²SCAN+rVV10": {"on_each_member's_sign": {"agree": 2, "disagree": 0}, "on_each_pair's_order": {"agree": 1, "disagree": 0}, "mean_difference": 0.229, "mean_absolute_difference_as_percent_of_the_mean_size": 11.8, "mean_absolute_difference_in_changes_between_members_as_percent_of_their_mean_size": 61.5}, "one-shot HSE06 against r²SCAN+rVV10": {"on_each_member's_sign": {"agree": 2, "disagree": 0}, "on_each_pair's_order": {"agree": 1, "disagree": 0}, "mean_difference": -0.0735, "mean_absolute_difference_as_percent_of_the_mean_size": 5.1, "mean_absolute_difference_in_changes_between_members_as_percent_of_their_mean_size": 26.7}}}]}